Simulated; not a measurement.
{"step": "MoO((CH3)3CN)* → MoO* + (CH3)3CN*", "face": "Mo(110)", "about": "Part of a network of reactions for the thermal atomic layer deposition of Mo on itself. The slab was cut from the crystal at rev-vdW-DF2's lattice (a = 3.149 Å), and is 6.7 Å thick, with its lowest 50% of atoms held. In rev-vdW-DF2's tests of this slab with Cl, CO and an adatom, a finer k-mesh than the energies' moved an energy of adsorption by up to 0.03 eV (1.5%), a wider cell (where the site was the same) by 0.02 eV (0.8%), and more held layers by 0.02 eV (0.9%), where the percentages are of those energies' mean size. ", "method": "Plane-wave PAW DFT in our DFT code. rev-vdW-DF2 made the structures and vibrations, from starts that learned potentials proposed, and r²SCAN+rVV10, optB88-vdW and RPBE are single points on those structures. optB88-vdW is close kin to rev-vdW-DF2, so their agreement shows little, and RPBE has no dispersion, so it binds large fragments too weakly. A star marks what is adsorbed. Each fragment is alone in its cell on a clean face, where a film that grows is crowded and rough. Energies are electronic, with no zero-point energy unless they say so. The slab is Mo64, with its lowest 32 atoms held, in a cell of 1.12 nm² by 25 Å, with a dipole correction. Its k-mesh is 2×2 shifted for structures and 3×3 for energies, which are extrapolated from a Gaussian smearing of 0.2 eV. Each energy had a search for lower electronic states. rev-vdW-DF2's also tested for a magnet, and the other methods have spin only where it found one. Wavenumbers are with the slab held still, so by the reduced mass the stretch of a bond to one of its atoms is too low, by up to about half where that atom is much the lighter. Reactants and products are each at their lowest found, and apart, from runs that aren't among those timed here. Atoms count as bonded within 1.22 times the sum of their covalent radii plus 0.1 Å, and hollows of different stacking aren't told apart.", "search": "The learned potential PET-MAD began 18 scans and 40 guesses with the bonds half made, and refined the lowest, which it also tried at 24 other places. Another learned potential climbed from 32 copies of the lowest tops. DFT tried 1 of the lowest paths, and a lower one may exist. Moves between sites and conformers are taken to be faster than the step. One calculator jumped between all these structures, which is the likely cause of any warning on its trajectory's energy.", "known_errors": ["Against 15 barriers of small molecules on Ru, Rh, Ir and NiAl, derived from measurements (three are those of functionals that match molecular beams, one of them RPBE), the mean absolute error was 0.41 eV (46% of the mean size) in rev-vdW-DF2, 0.50 (55%) in r²SCAN+rVV10, 0.35 (39%) in optB88-vdW and 0.16 (18%) in RPBE. On average rev-vdW-DF2 put the 7 from the gas 0.56 eV (77%) too low, the 5 splittings on the surface 0.29 eV (31%) too low and the 3 recombinations 0.28 eV (22%) too high. In rev-vdW-DF2, 29 differences between them of over 0.2 eV (0.87 on average) were 58% off, and 86% had the right sign. So rev-vdW-DF2 missed our pass mark (0.2 eV and 25%, with differences under 50% off and 85% right in sign). RPBE met it. Trends between faces are barely tested. No measured case had a halogen, a precursor or a large ligand, or was on Mo or a silicide.", "In all 26 whole reactions that were checked against tabulated enthalpies (of metal halides, carbonyls and RuO₄), all four methods put the way from the gaseous precursor to the film too far uphill, by a mean 1.6 to 1.9 eV a molecule (47% to 57% of the mean size). Their spread doesn't show this error, and how it's shared among the steps is unknown.", "A random 162 steps were searched again on PET-MAD alone, about three times as hard and from another seed. In rev-vdW-DF2 its top was over 0.1 eV lower (about 14% of a typical barrier) in 24, and that much higher in 11. Only 10 of the lower ones were converged saddles that lead to the products, and those were at most 0.5 eV lower.", "As a test of the program alone, VASP made r²SCAN+rVV10 single points on the same structures for 1099 steps of smaller fragments without spin. Its barriers differed from our DFT code's by a mean 0.004 eV (0.6% of their mean size), and by at most 0.03."], "outcome": "On the lowest proposed path DFT found no saddle, and its products relaxed straight back to the reactants. The path may rise further, so the barrier is a lower bound for it. The top is no stationary point: DFT relaxed it with its reacting coordinates held where PET-MAD's path was highest, and with springs on any other bond within the adsorbate that was about to part.", "top_above_the_reactants_eV": {"rev-vdW-DF2": 0.39, "r²SCAN+rVV10": 0.42, "optB88-vdW": 0.36, "RPBE": 0.33, "range": "0.09 eV, 24% of their mean size (0.06 eV without RPBE)"}, "reaction_energy_eV": {"rev-vdW-DF2": 0.25, "r²SCAN+rVV10": 0.27, "optB88-vdW": 0.21, "RPBE": 0.08, "range": "0.19 eV, 94% of their mean size (0.06 eV without RPBE)", "signs": "agree"}, "rates": {"about": "By transition-state theory, at kT/h over the highest in free energy of the top and the two sides, with no tunnelling, diffusion or count of equivalent paths. Where two fragments meet, a constant is per site, and is to be multiplied by both coverages. The adsorbate's atoms vibrate harmonically on a rigid slab, with imaginary modes and those under 50 cm⁻¹ raised to that, which understates the entropy of what is loosely bound.", "°C": [200, 300, 400], "forward": {"rev-vdW-DF2_zero_point_change_to_the_top_eV": -0.02, "rev-vdW-DF2_prefactor_over_the_top_at_300_°C_per_s": "5.6e+12", "log10_rate_constant_per_s": {"rev-vdW-DF2": [8.7, 9.5, 10.0], "r²SCAN+rVV10": [8.4, 9.2, 9.7], "optB88-vdW": [9.1, 9.8, 10.2], "RPBE": [9.4, 10.0, 10.4], "range": [1.0, 0.8, 0.7], "range_without_RPBE": [0.7, 0.6, 0.5]}}, "backward": {"rev-vdW-DF2_zero_point_change_to_the_top_eV": -0.02, "rev-vdW-DF2_prefactor_over_the_top_at_300_°C_per_s": "5.5e+11", "log10_rate_constant_per_s": {"rev-vdW-DF2": [10.5, 10.7, 10.8], "r²SCAN+rVV10": [10.3, 10.5, 10.7], "optB88-vdW": [10.3, 10.5, 10.7], "RPBE": [9.2, 9.6, 9.9], "range": [1.3, 1.1, 0.9], "range_without_RPBE": [0.2, 0.2, 0.1]}}}, "in_rev-vdW-DF2": {"apart": {"MoO((CH3)3CN)*": "Mo to 4 Mo; N to 3 Mo; O to 3 Mo", "MoO*": "Mo to 4 Mo; O to 3 Mo", "(CH3)3CN*": "N to 3 Mo"}, "along_the_path": {"before": {"eV_against_the_top_on_the_structures_mesh": -0.04, "parting_Mo1–C2_Å": 2.73, "bonded": "Mo to 4 Mo; N to 3 Mo; O to 2 Mo"}, "top": {"eV_against_the_top_on_the_structures_mesh": 0.0, "parting_Mo1–C2_Å": 2.66, "bonded": "Mo to 4 Mo; N to 3 Mo; O to 2 Mo"}}, "at_the_top": {"bonds_to_the_slab_Å": {"Mo1–Mo(s)": [2.39, 2.45, 2.95, 3.42], "N15–Mo(s)": [2.1, 2.11, 2.15], "O16–Mo(s)": [2.05, 2.12]}, "own_bonds_Å": {"Mo1–C2": 2.66, "C2–C6": 1.55, "C6–C7": 1.53, "C6–C11": 1.53, "C6–N15": 1.49, "Mo1–O16": 1.99}, "bader_charge_e": -1.63, "bader_charges_e": {"Mo1": 0.45, "C2": -0.08, "C6": 0.35, "C7": 0.01, "C11": 0.01, "N15": -1.22, "O16": -1.1}, "work_function_eV": {"clean": 4.84, "with_it": 3.92}, "d_band_centre_of_the_bonded_atoms_when_clean_eV": -0.21, "largest_move_of_a_slab_atom_Å": 0.19, "wavenumbers_cm-1": "55 71 96 110 138 214 215 217 237 248 264 284 300 364 392 412 480 488 510 517 760 870 904 908 957 993 1034 1136 1176 1222 1268 1339 1360 1373 1414 1424 1433 1437 1475 2664 2763 2914 2921 2980 2991 2998 2998 3005", "structure_Å": "Mo1 0.00 0.00 1.90; C2 0.63 -2.18 3.29; H3 0.70 -2.05 4.38; H4 -0.43 -1.97 2.97; H5 1.38 -1.51 2.80; C6 0.96 -3.64 2.87; C7 -0.10 -4.58 3.45; H8 0.12 -5.62 3.16; H9 -1.10 -4.33 3.06; H10 -0.12 -4.52 4.55; C11 2.35 -4.02 3.42; H12 2.35 -3.99 4.52; H13 3.12 -3.33 3.04; H14 2.61 -5.04 3.09; N15 0.97 -3.73 1.38; O16 -0.73 1.83 1.61; Mo(s) -0.40 -2.86 0.06; Mo(s) -1.35 -0.45 -0.01; Mo(s) 1.56 -0.30 0.04; Mo(s) 0.61 2.27 0.12; Mo(s) 0.63 -5.42 0.10; Mo(s) 2.40 -2.89 0.08; Mo(s) -2.17 2.32 0.13"}}, "doubts": ["Some of these results are doubtful; see the notes after them."], "notes_on_the_results": {"doubts": ["MoO((CH3)3CN)* has a ligand that touches its Mo only by another atom than the usual N, which is 3.47 Å away."]}, "run_times": ["a search for a fragment's poses with the learned potential PET-MAD (80 atoms): 266 s on 16 vCPUs (AMD EPYC).", "a search for a step's saddles with the learned potential PET-MAD (80 atoms): 1,473 s on 16 vCPUs (AMD EPYC).", "rev-vdW-DF2 search for a saddle and its ends in our DFT code, with the learned potential PET-MAD choosing the steps, 2 runs (80 atoms): 146 to 452 s each on 16 vCPUs (AMD EPYC).", "rev-vdW-DF2 relaxation of a slab in our DFT code (64 atoms): 29 s on 16 vCPUs (AMD EPYC).", "rev-vdW-DF2 single point on a slab in our DFT code, with a search for lower electronic states, 3 runs (64 to 80 atoms): 20 to 290 s each on 16 vCPUs (AMD EPYC).", "r²SCAN+rVV10 single point on a slab in our DFT code, with a search for lower electronic states, 2 runs (64 to 80 atoms): 153 to 166 s each on 16 vCPUs (AMD EPYC).", "optB88-vdW single point on a slab in our DFT code, with a search for lower electronic states, 2 runs (64 to 80 atoms): 41 to 49 s each on 16 vCPUs (AMD EPYC).", "RPBE single point on a slab in our DFT code, with a search for lower electronic states, 2 runs (64 to 80 atoms): 42 to 45 s each on 16 vCPUs (AMD EPYC).", "searches for saddles and their ends with a learned potential, and not DFT (80 atoms): 16 s on one shared H100.", "rev-vdW-DF2 force constants of an adsorbate by finite differences in our DFT code, 3 runs (80 atoms): 507 to 608 s each on 16 vCPUs (AMD EPYC)."]}